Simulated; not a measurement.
{"formula": "RbNaZn2P2", "space_group": "P-3m1", "property": "relaxed structure and formation energy", "method": {"name": "r²SCAN", "program": "dft", "known_error": "On compounds other than oxides and halides in our tests, it missed measured formation enthalpies by 0.06 eV per atom and volumes by 1.6% on average. Its competing phases and elements may have used any of our builds. Put on one zero, their energies agreed within 0.13 meV per atom in nine of ten, but about one magnetic run in fifty ended in another state."}, "notes": ["A learned potential took the relaxation's first steps, and DFT finished it. No distortion of lower symmetry was looked for, except any that an order of spins or orbitals brings, so the crystal may be unstable against one.", "The hull is built from a list of measured and predicted phases of these elements, in the same method. Most of those were relaxed by a learned potential and then loosely by DFT, which in a few left the potential's cell as it was.", "The formation energy is relative to bcc Rb, bcc Na, hcp Zn and black P (measured enthalpies usually start from red P or else from white P, which lies higher).", "Our list of phases has no other structure of this formula, so none was compared.", "The gap in r²SCAN is typically 20 to 30% too narrow, by our tests."], "values": {"formation_energy_eV_per_atom": -0.554, "energy_above_hull_meV_per_atom": 0, "cohesive_energy_eV_per_atom": 2.48, "band_gap_eV": 1.31, "gap_is_direct": true, "least_direct_gap_eV": 1.31, "density_g_per_cm3": 3.64, "volume_Å3_per_atom": 22.87, "magnetic_order": "none", "dimensions_of_bonding": 3, "is_polar": false, "nearest_neighbours_Å": {"Zn–P": 2.34, "Na–Zn": 3.13, "Rb–P": 3.57}, "neighbours": {"Rb": "6 P at 3.57 Å", "Na": "6 Zn at 3.13 Å and 6 P at 3.16 Å [NaP₆ octahedron, angles 79 to 101°]", "Zn": "3 P at 2.34 Å and 3 Na at 3.13 Å [ZnP₃ trigonal plane]", "P": "3 Zn at 2.34 Å, 3 Na at 3.16 Å and 3 Rb at 3.57 Å"}, "shortest_distances_of_other_pairs_Å": {"Rb–Zn": 3.62}, "lowest_mixture_of_other_formulas": [{"formula": "NaZnP", "space_group": "P6_3/mmc", "share_of_atoms": 0.5, "formation_energy_eV_per_atom": -0.553, "structure_is_by_analogy": true}, {"formula": "RbZnP", "space_group": "P6_3/mmc", "share_of_atoms": 0.5, "formation_energy_eV_per_atom": -0.553, "structure_is_by_analogy": true}], "energy_above_that_mixture_meV_per_atom": 0}, "structure": {"cell": {"a": 4.046, "c": 9.678}, "sites": [["Rb", "1a", 0, 0, 0], ["Na", "1b", 0, 0, 0.5], ["Zn", "2d", "1/3", "2/3", 0.2854], ["P", "2d", "1/3", "2/3", 0.7206]], "relaxed_in": "r²SCAN", "before_relaxation": {"source": "a calculated one from the Open Quantum Materials Database", "space_group": "P-3m1", "cell": {"a": 4.075, "c": 9.826}, "sites": [["Rb", "1a", 0, 0, 0], ["Na", "1b", 0, 0, 0.5], ["Zn", "2d", "1/3", "2/3", 0.2816], ["P", "2d", "1/3", "2/3", 0.7246]]}}, "notes_on_the_results": {"notes": ["Through its 6 P, Na shares edges with 6 Na and 6 Zn, and corners with 6 Zn. Through its 3 P, Zn shares edges with 3 Na, and corners with 3 Na and 6 Zn (Zn–P–Zn 120°). That count leaves out Rb.", "The relaxed crystal is itself among the listed phases, one from OQMD.", "No moments survive from a start with parallel spins.", "The band gap is direct, at Γ."]}, "run_times": {"relaxation_and_ground_state": ["The learned potential PET-MAD, first guess at the structure, which DFT may not use (6 atoms): 12 s on 4 vCPUs (Intel Xeon).", "r²SCAN single point, 2 runs (6 atoms): 7 s (324 k-points) and 11 s (72 k-points, spin-polarised) on 4 vCPUs.", "r²SCAN relaxation (6 atoms, 72 k-points, 5 steps): 7 s on 4 vCPUs (Intel Xeon).", "r²SCAN single point with band energies, 2 runs (6 atoms, 72 k-points): 7 s (bands at 68 k-points) and 7 s (bands at 38 k-points) on 4 vCPUs.", "Together these used 3.4 vCPU-minutes."]}}